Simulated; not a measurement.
{"formula": "SrBiO2(NO3)", "space_group": "Cm", "property": "electronic permittivity and Born charges", "method": {"name": "HSE06 perturbation theory, with the ions held, on the structure from r²SCAN", "program": "dft", "known_error": "In our tests of HSE06 on 19 crystals without moments, the electronic permittivity was typically 2% from the measured one, and at worst 35% too low."}, "notes": ["The indices and the reflectance, at normal incidence, hold well below the gap and above the vibrations, and the polarisability is by Clausius and Mossotti's relation. A single permittivity is a mean over directions, and the single index and the reflectance follow from the mean electronic permittivity. The principal indices are listed lowest first, and the birefringence is their spread.", "Tensors have x along a and y in the plane of a and b, and a Born tensor is that of the atom at its site's listed position, with a row for each direction of the field. An element's sites are numbered in the structure's order.", "The structure's stability wasn't tested in HSE06.", "The values leave out spin–orbit coupling."], "caution": "The crystal's structure or ground state is in some doubt; see the notes after the results.", "structure": {"cell": {"a": 5.688, "b": 14.468, "c": 5.83, "beta": 90.49}, "sites": [["Sr", "4b", 0, 0.1569, 0], ["Bi", "4b", -0.0013, 0.3187, 0.4971], ["N", "2a", 0.479, 0, 0.0293], ["N", "2a", 0.9817, 0, 0.5257], ["O", "2a", 0.0501, 0, 0.7326], ["O", "2a", 0.2827, 0, 0.1253], ["O", "4b", 0.0749, 0.4246, 0.9819], ["O", "4b", 0.2475, 0.2484, 0.7278], ["O", "4b", 0.2476, 0.2493, 0.2672], ["O", "4b", 0.4475, 0.4249, 0.4265]], "relaxed_in": "r²SCAN", "starting_structure": "a calculated one from the Alexandria database"}, "values": {"electronic_permittivity": 3.3, "refractive_index": 1.82, "principal_refractive_indices": [1.758, 1.805, 1.884], "birefringence": 0.126, "reflectance_below_the_gap": 0.084, "electronic_polarisability_Å3_per_formula_unit": 12.4, "electronic_permittivity_tensor": [[3.55, 0, -0.01], [0, 3.26, 0], [-0.01, 0, 3.09]], "born_charges_e": [{"site": "Sr", "mean": 2.65, "tensor": [[2.46, 0, 0.08], [0.11, 2.35, -0.08], [-0.06, 0.15, 3.13]]}, {"site": "Bi", "mean": 3.33, "tensor": [[4.88, 0.07, -0.03], [0.17, 2.35, -0.03], [0.04, -0.02, 2.75]]}, {"site": "N1", "mean": 2.18, "tensor": [[2.26, 0, -1.05], [0, 3.65, 0], [-1.12, 0, 0.63]]}, {"site": "N2", "mean": 2.19, "tensor": [[0.31, 0, 0.9], [0, 3.73, 0], [0.75, 0, 2.52]]}, {"site": "O1", "mean": -1.16, "tensor": [[-0.6, 0, -0.59], [0, -0.99, 0], [-0.38, 0, -1.89]]}, {"site": "O2", "mean": -1.17, "tensor": [[-1.73, 0, 0.5], [0, -0.97, 0], [0.61, 0, -0.81]]}, {"site": "O3", "mean": -1.26, "tensor": [[-1.02, 0.53, 0.22], [0.69, -2.09, -0.34], [0.25, -0.24, -0.67]]}, {"site": "O4", "mean": -2.23, "tensor": [[-2.91, 1.06, 0.06], [0.34, -1.57, -0.01], [0.01, 0.02, -2.2]]}, {"site": "O5", "mean": -2.26, "tensor": [[-2.92, 1.04, -0.05], [0.32, -1.63, 0.03], [-0.03, -0.01, -2.23]]}, {"site": "O6", "mean": -1.25, "tensor": [[-0.62, -0.21, -0.15], [-0.34, -2.13, -0.71], [-0.14, -0.54, -1.01]]}]}, "ground_state": {"method": "r²SCAN", "program": "dft", "energy_above_hull_meV_per_atom": 0, "magnetic_order": "none"}, "notes_on_the_results": {"notes": ["The remaining notes are on the crystal's structure and ground state.", "Learned potentials relaxed some other structures of this formula and put them higher, and DFT didn't calculate them, so one may still be lower.", "Without spin–orbit coupling, a wide gap in r²SCAN of an oxide of Bi is typically within about 10% of the measured edge of absorption."]}, "run_times": {"this_property": ["HSE06 single point (16 atoms, 3×3×3 k-mesh): 26 s on 16 vCPUs (Intel Xeon).", "HSE06 DFPT permittivity and Born charges with their ground state (16 atoms, 3×3×3 k-mesh, further k-points of its own for the field's response): 95 s on 16 vCPUs (Intel Xeon).", "Together these used 32 vCPU-minutes."]}}